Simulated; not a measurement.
{"formula": "Ta3FeRu2", "space_group": "P4/mmm", "property": "electric field gradients and quadrupole couplings", "method": {"name": "r²SCAN", "program": "dft", "known_error": "In our tests on 74 crystals, none a known magnet or with a U, 83 quadrupole couplings lay typically 10% from the measured ones, but small ones can be far off, and in four salts with nearly degenerate d orbitals Fe's Mössbauer splittings were mostly 1.6 to 3 times too large."}, "notes": ["The gradients are for atoms at rest. Vzz is the tensor's principal value of largest size. A coupling is the size of eQVzz/h, for the isotope's tabulated quadrupole moment Q (Stone, IAEA, INDC(NDS)-0833, 2021). A site's number counts its element's sites in the structure's order.", "Spin–orbit coupling is left out, which can move the gradients at and beside Ta. In our tests it moved some heavy elements' by next to nothing, and Bi's in Bi₂Se₃ by over half.", "The gradients are those of the magnetic state, whose order, uneven filling of the orbitals or slight distortion can give a site a gradient or an asymmetry that the structure's symmetry forbids. Where it makes a site's atoms differ, the largest is given. An NQR line leaves out the hyperfine field of that order, which would split it.", "The remaining notes are on the crystal's structure and ground state.", "r²SCAN puts the magnetic metals Cr, Fe and Co too low in energy beside many of their compounds, so one that has been made can seem unstable, most of all where that element is among its competing phases.", "r²SCAN can give a metal moments that are too large, or that the real one lacks, and can choose the wrong order."], "caution": "Some of these results are doubtful; see the notes after them.", "values": {"sites": {"Ta1": {"Vzz_1e21_V_per_m2": 4.12, "asymmetry": 0.0, "isotope": "181Ta", "quadrupole_coupling_size_MHz": 316, "highest_NQR_line_MHz": 67.6}, "Ta2": {"Vzz_1e21_V_per_m2": -1.92, "asymmetry": 0.0, "isotope": "181Ta", "quadrupole_coupling_size_MHz": 147, "highest_NQR_line_MHz": 31.5}, "Fe": {"Vzz_1e21_V_per_m2": 3.5, "asymmetry": 0.0}, "Ru": {"Vzz_1e21_V_per_m2": -1.15, "asymmetry": 0.0, "Vzz_axis": "along c", "isotope": "101Ru", "quadrupole_coupling_size_MHz": 12.8, "highest_NQR_line_MHz": 3.83}}}, "structure": {"cell": {"a": 3.1, "c": 9.572}, "sites": [["Ta", "1a", 0, 0, 0], ["Ta", "2g", 0, 0, 0.3428], ["Fe", "1d", 0.5, 0.5, 0.5], ["Ru", "2h", 0.5, 0.5, 0.1649]], "relaxed_in": "r²SCAN", "starting_structure": "a calculated one from the Alexandria database"}, "ground_state": {"method": "r²SCAN", "program": "dft", "energy_above_hull_meV_per_atom": 32, "magnetic_order": "antiferromagnetic"}, "notes_on_the_results": {"notes": ["By Löwdin's projections, Ru's d orbitals hold 7.33 electrons, and dxy + dx²−y² − (dxz + dyz)/2 − dz² is +0.02, with z along the axis of Vzz. These counts move charge from anions to cations, so they compare only between sites with like neighbours, and to about 0.03 electron. A positive imbalance makes Vzz more positive, but uneven p orbitals, which aren't counted, often outweigh it.", "At Ta1, Ta2 and Fe, a coarser mesh of k-points may change the gradient by up to a quarter, or by 0.04 × 10²¹ V/m² where it is small."]}, "run_times": {"this_property": ["r²SCAN single point with electric field gradients, 2 runs (12 atoms, spin-polarised): 20 s (484 k-points) and 48 s (1,024 k-points) on 16 vCPUs (Intel Xeon).", "r²SCAN single point (12 atoms, 512 k-points, spin-polarised): 36 s on 16 vCPUs (Intel Xeon).", "Together these used 28 vCPU-minutes."]}}